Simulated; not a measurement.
{"formula": "Na5InO4", "space_group": "Pbca", "property": "refractive index and optical absorption", "method": {"name": "r²SCAN by independent particles, moved to HSE06's gap, without excitons, local fields, phonons or spin–orbit coupling", "program": "dft", "known_error": "In our tests on 54 crystals with direct gaps over 1.2 eV, it missed the refractive index measured below the gap by 3% on average, while Abbe numbers were about a quarter too high, and absorption near the edge was often only half the measured."}, "notes": ["The onsets share the error of HSE06's gap. In our tests on 31 oxides and halides of Zn, Cd, Ga, In, Ge, Sn or Sb, HSE06's gap was nearly always narrower than the measured one, by 0.55 eV on average.", "The remaining notes are on the crystal's structure and ground state.", "The gap of an oxide of Zn, Cd, In or tetravalent Sn in r²SCAN is often half the real one."], "values": {"refractive_index_at_long_wavelengths": 1.69, "electronic_permittivity": 2.85, "refractive_index_at_589_nm": 1.75, "refractive_index_at_589_nm_by_polarisation": {"along a": 1.76, "along b": 1.74, "along c": 1.75}, "birefringence_at_long_wavelengths": 0.016, "birefringence_at_589_nm": 0.016, "abbe_number": 13, "onset_of_direct_absorption_at_1_per_μm_eV": 3.26, "onset_above_band_gap_eV": 0.01, "onset_of_direct_absorption_at_10_per_μm_eV": 3.7, "direct_absorption_at_589_nm_per_μm": 0, "efficiency_of_an_ideal_solar_cell_0.5_μm_thick_by_direct_absorption_percent": 2.5}, "structure": {"cell": {"a": 10.526, "b": 10.728, "c": 10.664}, "sites": [["Na", "8c", 0.0952, 0.1472, 0.1249], ["Na", "8c", 0.1032, 0.6616, 0.881], ["Na", "8c", 0.1323, 0.6184, 0.1502], ["Na", "8c", 0.1425, 0.103, 0.3871], ["Na", "8c", 0.1668, 0.6176, 0.6068], ["In", "8c", 0.1153, 0.1215, 0.8527], ["O", "8c", 0.0005, 0.2438, 0.9569], ["O", "8c", 0.0104, 0.5118, 0.7475], ["O", "8c", 0.2322, 0.2432, 0.753], ["O", "8c", 0.2376, 0.0439, 0.9856]], "relaxed_in": "r²SCAN", "starting_structure": "a calculated one from the Materials Project"}, "ground_state": {"method": "r²SCAN", "program": "dft", "energy_above_hull_meV_per_atom": 0, "magnetic_order": "none"}, "notes_on_the_results": {"notes": ["Every transition is moved up by 0.96 eV, which makes the least direct gap 3.25 eV, as in HSE06. That is also its band gap.", "The transition across r²SCAN's least direct gap, at Γ, is allowed: its Kane energy 2|p|²/m is 3.88 eV, as a mean over polarisations (3.6 along a, 4.0 along b and 4.0 along c). That is summed over the 3 transitions within about 0.03 eV of the lowest.", "The polarisations' onsets lie close together: their spread, from where one reaches 1 per μm to where all do, is 0.02 eV.", "Up to 10 eV, the mean ε₂, smoothed by 0.1 eV, has peaks of 2.1 at 5.7 eV and 2.5 at 8.2 eV."]}, "run_times": {"this_property": ["HSE06 single point with band energies (80 atoms, 4 k-points, bands at 4 k-points): 89 s on 32 vCPUs (Intel Xeon).", "r²SCAN single point with independent-particle optics (80 atoms, 3×3×3 k-mesh, 578 bands, k·p interpolation between the k-points): 74 s on 16 vCPUs (AMD EPYC).", "r²SCAN single point with independent-particle optics (80 atoms, 3×3×3 k-mesh, 1 k-point for the optics, 115 empty bands): 54 s on 16 vCPUs (AMD EPYC).", "Together these used 82 vCPU-minutes."]}}